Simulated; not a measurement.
{"formula": "V6NiSi", "space_group": "Pm-3", "property": "Bader charges", "method": {"name": "r²SCAN, with Bader's analysis of the density", "program": "our DFT code", "known_error": "In our tests on over 100 crystals, our DFT code's and VASP's mean charges of an element differed by 0.01 e in the median, and by about 0.3 e at most, in perchlorates, where our DFT code's match a calculation with all the electrons."}, "notes": ["A Bader charge is not an oxidation state: in a salt it's usually smaller, and in an alloy it also counts how the atoms share the space.", "Our own script averages the atoms' charges, and gives any maximum of the density on a bond between two like atoms of a non-metal or metalloid to those atoms.", "Electrons between the atoms, as in an electride, count as an atom's unless the density has a maximum there."], "caution": "The crystal's structure or ground state is in some doubt; see the notes after the results.", "values": {"mean_charges_e": {"V": 0.49, "Ni": -1.46, "Si": -1.5}, "mean_basin_volumes_Å3": {"V": 11.3, "Ni": 15.7, "Si": 17.5}}, "structure": {"cell": {"a": 4.66}, "sites": [["V", "6f", 0.2481, 0, 0.5], ["Ni", "1a", 0, 0, 0], ["Si", "1b", 0.5, 0.5, 0.5]], "relaxed_in": "r²SCAN", "starting_structure": "a calculated one from the Open Quantum Materials Database"}, "ground_state": {"method": "r²SCAN", "program": "our DFT code", "energy_above_hull_meV_per_atom": 26, "magnetic_order": "ferromagnetic"}, "notes_on_the_results": {"notes": ["The remaining notes are on the crystal's structure and ground state.", "DFT often gives a metal weak moments that the real one lacks, so this one's may not be real."]}, "run_times": {"this_property": ["Our DFT code, r²SCAN single point with Bader charges (8 atoms, 864 k-points, spin-polarised): 47 s on 4 vCPUs (AMD EPYC)."]}}